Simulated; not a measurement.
{"series": "A free film of tetragonal (P4₂/nmc) HfO2 with (110) faces, 4 layers of cations thick, at its crystal's own lattice, with both faces ended alike", "what_changes": "the ending", "about": "These values are gathered from the members' own records, and the series may have further members that aren't given here. A pair of members is compared in the methods that have both. The methods disagree on it if two put it in opposite orders, each by more than any stated margin, and it's otherwise too close to tell if one is within that margin. Signs are counted likewise. A percentage is null where the mean size is within the margin. Agreement between methods doesn't show that they're right.", "quantities": [{"quantity": "the film's gap, in eV", "methods_and_checks": [{"for": ["bare"], "about": "Single points, in VASP unless another code is named, on r²SCAN+rVV10 structures that the learned potential PET-MAD searched, at 0 K with static nuclei. One-shot HSE06 is HSE06's energy and levels on r²SCAN+rVV10's orbitals, without self-consistency. The crystals' ionisation energies in HSE06, one-shot or self-consistent, against 9 from photoemission on oxides and GaN: 7% off on average (our mark is 10%), and 3 are too large in size; the changes between them are 71% off (mark 50%), and 24 of 27 go the right way. This missed our marks. A search with twice the effort, from another seed, found a lower form, by over 0.02 J/m², in 0 of 40 bare films that keep their phase. The largest gain was 0.00 J/m², or 0% of their mean surface energy. The records give the forms so found, but a film with no such start may have missed as much. One-shot gaps are wider than self-consistent ones by 10% in TiO2, 32% in CeO2, and within 5% of them in our other compounds that had both."}, {"for": ["2 × (H2O taken up) on each face"], "about": "Single points, in VASP unless another code is named, on r²SCAN+rVV10 structures that the learned potential PET-MAD searched, at 0 K with static nuclei. One-shot HSE06 is HSE06's energy and levels on r²SCAN+rVV10's orbitals, without self-consistency. The crystals' ionisation energies in HSE06, one-shot or self-consistent, against 9 from photoemission on oxides and GaN: 7% off on average (our mark is 10%), and 3 are too large in size; the changes between them are 71% off (mark 50%), and 24 of 27 go the right way. This missed our marks. A search with twice the effort, from another seed, found a lower form, by over 0.02 J/m², in 3 of 34 films with an ending or moved ions that keep their phase. The largest gain was 0.09 J/m², or 8% of their mean surface energy. The records give the forms so found, but a film with no such start may have missed as much. With hydrogen on the faces, the levels depend on which of several nearly tied arrangements is lowest. In 33 of our first 94 watered films with several forms, those within 0.1 eV of each other differed by over 0.5 eV in the vacuum's step, and by up to 1.9 eV, or 30% of an ionisation energy. One-shot gaps are wider than self-consistent ones by 10% in TiO2, 32% in CeO2, and within 5% of them in our other compounds that had both."}, {"for": ["2 × (O replaced by 2 F) on each face"], "about": "Single points, in VASP unless another code is named, on r²SCAN+rVV10 structures that the learned potential PET-MAD searched, at 0 K with static nuclei. One-shot HSE06 is HSE06's energy and levels on r²SCAN+rVV10's orbitals, without self-consistency. The crystals' ionisation energies in HSE06, one-shot or self-consistent, against 9 from photoemission on oxides and GaN: 7% off on average (our mark is 10%), and 3 are too large in size; the changes between them are 71% off (mark 50%), and 24 of 27 go the right way. This missed our marks. A search with twice the effort, from another seed, found a lower form, by over 0.02 J/m², in 3 of 34 films with an ending or moved ions that keep their phase. The largest gain was 0.09 J/m², or 8% of their mean surface energy. The records give the forms so found, but a film with no such start may have missed as much. One-shot gaps are wider than self-consistent ones by 10% in TiO2, 32% in CeO2, and within 5% of them in our other compounds that had both."}], "members": [{"member": "bare", "note": "It keeps its phase only while its symmetry is held.", "r²SCAN+rVV10": 3.74, "one-shot HSE06": 4.92, "HSE06": 4.79}, {"member": "2 × (H2O taken up) on each face", "r²SCAN+rVV10": 5.17, "one-shot HSE06": 6.0, "HSE06": 5.88}, {"member": "2 × (O replaced by 2 F) on each face", "note": "It has left its phase, as it was cut, and its middle fits the monoclinic (P2₁/c) crystal.", "r²SCAN+rVV10": 4.77, "one-shot HSE06": 6.01, "HSE06": 5.91}], "agreement": {"margin": 0.05, "all methods": {"on_each_member's_sign": {"agree": 3, "disagree": 0}, "on_each_pair's_order": {"agree": 2, "disagree": 0, "too_close_to_tell": 1}}, "one-shot HSE06 against r²SCAN+rVV10": {"on_each_member's_sign": {"agree": 3, "disagree": 0}, "on_each_pair's_order": {"agree": 2, "disagree": 0, "too_close_to_tell": 1}, "mean_difference": 1.08, "mean_absolute_difference_as_percent_of_the_mean_size": 23.8, "mean_absolute_difference_in_changes_between_members_as_percent_of_their_mean_size": 28.7}, "HSE06 against r²SCAN+rVV10": {"on_each_member's_sign": {"agree": 3, "disagree": 0}, "on_each_pair's_order": {"agree": 2, "disagree": 0, "too_close_to_tell": 1}, "mean_difference": 0.967, "mean_absolute_difference_as_percent_of_the_mean_size": 21.2, "mean_absolute_difference_in_changes_between_members_as_percent_of_their_mean_size": 30.1}}}, {"quantity": "the crystal's ionisation energy through the film's faces, as their mean, in eV", "methods_and_checks": [{"for": ["bare"], "about": "Single points, in VASP unless another code is named, on r²SCAN+rVV10 structures that the learned potential PET-MAD searched, at 0 K with static nuclei. One-shot HSE06 is HSE06's energy and levels on r²SCAN+rVV10's orbitals, without self-consistency. The crystals' ionisation energies in HSE06, one-shot or self-consistent, against 9 from photoemission on oxides and GaN: 7% off on average (our mark is 10%), and 3 are too large in size; the changes between them are 71% off (mark 50%), and 24 of 27 go the right way. This missed our marks. A search with twice the effort, from another seed, found a lower form, by over 0.02 J/m², in 0 of 40 bare films that keep their phase. The largest gain was 0.00 J/m², or 0% of their mean surface energy. The records give the forms so found, but a film with no such start may have missed as much. One-shot gaps are wider than self-consistent ones by 10% in TiO2, 32% in CeO2, and within 5% of them in our other compounds that had both."}, {"for": ["2 × (H2O taken up) on each face"], "about": "Single points, in VASP unless another code is named, on r²SCAN+rVV10 structures that the learned potential PET-MAD searched, at 0 K with static nuclei. One-shot HSE06 is HSE06's energy and levels on r²SCAN+rVV10's orbitals, without self-consistency. The crystals' ionisation energies in HSE06, one-shot or self-consistent, against 9 from photoemission on oxides and GaN: 7% off on average (our mark is 10%), and 3 are too large in size; the changes between them are 71% off (mark 50%), and 24 of 27 go the right way. This missed our marks. A search with twice the effort, from another seed, found a lower form, by over 0.02 J/m², in 3 of 34 films with an ending or moved ions that keep their phase. The largest gain was 0.09 J/m², or 8% of their mean surface energy. The records give the forms so found, but a film with no such start may have missed as much. With hydrogen on the faces, the levels depend on which of several nearly tied arrangements is lowest. In 33 of our first 94 watered films with several forms, those within 0.1 eV of each other differed by over 0.5 eV in the vacuum's step, and by up to 1.9 eV, or 30% of an ionisation energy. One-shot gaps are wider than self-consistent ones by 10% in TiO2, 32% in CeO2, and within 5% of them in our other compounds that had both."}, {"for": ["2 × (O replaced by 2 F) on each face"], "about": "Single points, in VASP unless another code is named, on r²SCAN+rVV10 structures that the learned potential PET-MAD searched, at 0 K with static nuclei. One-shot HSE06 is HSE06's energy and levels on r²SCAN+rVV10's orbitals, without self-consistency. The crystals' ionisation energies in HSE06, one-shot or self-consistent, against 9 from photoemission on oxides and GaN: 7% off on average (our mark is 10%), and 3 are too large in size; the changes between them are 71% off (mark 50%), and 24 of 27 go the right way. This missed our marks. A search with twice the effort, from another seed, found a lower form, by over 0.02 J/m², in 3 of 34 films with an ending or moved ions that keep their phase. The largest gain was 0.09 J/m², or 8% of their mean surface energy. The records give the forms so found, but a film with no such start may have missed as much. One-shot gaps are wider than self-consistent ones by 10% in TiO2, 32% in CeO2, and within 5% of them in our other compounds that had both."}], "members": [{"member": "bare", "note": "It keeps its phase only while its symmetry is held.", "r²SCAN+rVV10": 8.35, "one-shot HSE06": 9.06, "HSE06": 9.09}, {"member": "2 × (H2O taken up) on each face", "r²SCAN+rVV10": 5.83, "one-shot HSE06": 6.54, "HSE06": 6.53}, {"member": "2 × (O replaced by 2 F) on each face", "note": "It has left its phase, as it was cut, and its middle fits the monoclinic (P2₁/c) crystal."}], "agreement": {"margin": 0.05, "all methods": {"on_each_member's_sign": {"agree": 2, "disagree": 0}, "on_each_pair's_order": {"agree": 1, "disagree": 0}}, "one-shot HSE06 against r²SCAN+rVV10": {"on_each_member's_sign": {"agree": 2, "disagree": 0}, "on_each_pair's_order": {"agree": 1, "disagree": 0}, "mean_difference": 0.71, "mean_absolute_difference_as_percent_of_the_mean_size": 10.0, "mean_absolute_difference_in_changes_between_members_as_percent_of_their_mean_size": 0.0}, "HSE06 against r²SCAN+rVV10": {"on_each_member's_sign": {"agree": 2, "disagree": 0}, "on_each_pair's_order": {"agree": 1, "disagree": 0}, "mean_difference": 0.72, "mean_absolute_difference_as_percent_of_the_mean_size": 10.2, "mean_absolute_difference_in_changes_between_members_as_percent_of_their_mean_size": 1.6}}}, {"quantity": "the mean surface stress, in N/m", "methods_and_checks": [{"for": ["bare"], "about": "Single points, in VASP unless another code is named, on r²SCAN+rVV10 structures that the learned potential PET-MAD searched, at 0 K with static nuclei. One-shot HSE06 is HSE06's energy and levels on r²SCAN+rVV10's orbitals, without self-consistency. It hasn't been checked against measurements. A search with twice the effort, from another seed, found a lower form, by over 0.02 J/m², in 0 of 40 bare films that keep their phase. The largest gain was 0.00 J/m², or 0% of their mean surface energy. The records give the forms so found, but a film with no such start may have missed as much."}, {"for": ["2 × (H2O taken up) on each face", "2 × (O replaced by 2 F) on each face"], "about": "Single points, in VASP unless another code is named, on r²SCAN+rVV10 structures that the learned potential PET-MAD searched, at 0 K with static nuclei. One-shot HSE06 is HSE06's energy and levels on r²SCAN+rVV10's orbitals, without self-consistency. It hasn't been checked against measurements. A search with twice the effort, from another seed, found a lower form, by over 0.02 J/m², in 3 of 34 films with an ending or moved ions that keep their phase. The largest gain was 0.09 J/m², or 8% of their mean surface energy. The records give the forms so found, but a film with no such start may have missed as much."}], "members": [{"member": "bare", "note": "It keeps its phase only while its symmetry is held.", "r²SCAN+rVV10": 4.32}, {"member": "2 × (H2O taken up) on each face", "r²SCAN+rVV10": -0.43}, {"member": "2 × (O replaced by 2 F) on each face", "note": "It has left its phase, as it was cut, and its middle fits the monoclinic (P2₁/c) crystal."}]}]}